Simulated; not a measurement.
{"material": "amorphous SiO₂/largely crystalline HfO₂ with an oxide layer of 50% Dy and 50% Gd, at 3.6×10¹⁴ cations/cm²", "family": "thinner and thicker dipole layers between amorphous silica and largely crystalline hafnia", "design": {"dopant": "Dy", "codopant": "Gd", "share": 50, "cations": 4}, "added_cations_1e14_per_cm2": {"Dy": 1.81, "Gd": 1.81}, "method": "Learned potentials made this structure. NEP89 quenched the two films, and PET-MAD relaxed them, and then, with every mass set to 25 u, melted the middle of the stack at 5000 K, held it at 3200 K for 4.5 ps, cooled it to 1400 K in 9 ps and then to 100 K, and relaxed it. r²SCAN in VASP at 420 eV (PAW, Γ point, dipole correction) then relaxed it for up to 12 steps, towards 0.12 eV/Å. Atoms tagged 0 stayed where the potentials put them, and those tagged 2 moved as one body. A threshold shift is the vacuum step of a blank, which is the same stack with a layer of HfO₂, less this stack's. The learned potential is poor for open 4f shells, so it melted Y in place of Dy, and only the DFT relaxation tells the two apart. There Dy is trivalent, with its 4f electrons held in the core, so their levels are left out of the gap. The learned potential is poor for open 4f shells, so it melted Y in place of Gd, and only the DFT relaxation tells the two apart. There Gd is trivalent, with its 4f electrons held in the core, so their levels are left out of the gap. Our DFT code has no PAW file of Eu, Gd or Yb with 4f in the core, so VASP calculated these cells. The undoped ones are our DFT code's. The blank's layer has as many cations as this one. What HSE06 adds to the blank is taken from a blank with eight. No cell was tested for whether bonds still join the silica to the hafnia.", "check_against_measurements": "At this dose the method failed its check. With La, Al and Y, mean shifts from the blank were 0.165 V off, where predicting no shift gives 0.166, though the three came out in the measured order. From the stack with no layer, which wasn't the check's zero, they were 0.05 V off. The measured values were interpolated or scaled from other doses, and the other elements and quantities are unchecked at this one. Measured with Dy alone, in other stacks: about −0.25 V from a 1 nm cap, of which an unknown share reached the interface (Van Elshocht et al., Journal of Vacuum Science and Technology B 27, 209, 2009). Measured with Gd alone, in other stacks: about −0.35 V from a cap of unknown dose, though +0.11 V without the gate's silicon overlayer (Caraveo-Frescas et al., Applied Physics Letters, 2012).", "limits": "There is no silicon channel, gate metal or fixed charge, and the layer was put at the interface by hand. The potentials have no explicit long-range electrostatics. PET-MAD's energies favour large dipoles more than r²SCAN's do, so it probably exaggerates differences between layers. The slab's free faces can set its gap. The melt's height is fixed by an assumed volume for each oxide, which the added thickness mostly repeats.", "note": "This is one small glass. Its step scatters from glass to glass by 0.6 to 1.2 V, depending on the layer, so only the mean of many is a prediction. A state's shares are of its weight inside VASP's PAW spheres, and another division would give other shares.", "caution": "Some of these results are doubtful; see the notes after them.", "zero_of_the_shifts": "The blank only adds HfO₂ to HfO₂, which should shift nothing, yet its vacuum step lies 0.21 ± 0.05 V from that of the stack with no layer, for an unknown cause. So the zero of these shifts is unsure by about that much, and those from the blank were mostly more negative than the measured ones.", "threshold_shift_of_all_cells_V": {"mean": -0.305, "standard_error": 0.072, "cells": 127, "mean_from_the_stack_with_no_layer": -0.09}, "r2SCAN": {"vacuum_step_hafnia_less_silica_eV": -1.007, "slab_gap_eV": 4.078, "highest_filled_state_shares": {"Si": 0.0, "O": 0.92, "Hf": 0.03, "Gd": 0.02, "Dy": 0.02}, "lowest_empty_state_shares": {"Si": 0.0, "O": 0.14, "Hf": 0.86, "Gd": 0.0, "Dy": 0.0}, "threshold_shift_V": -0.856, "largest_force_left_eV_per_angstrom": 0.558, "dopants": {"Dy": {"effective_coordination_number": 4.89, "oxygen_bond_angstrom": 2.273, "share_of_its_oxygens_on_Si": 0.7, "share_of_its_oxygens_on_Hf": 0.4}, "Gd": {"effective_coordination_number": 5.76, "oxygen_bond_angstrom": 2.328, "share_of_its_oxygens_on_Si": 0.67, "share_of_its_oxygens_on_Hf": 0.5}}, "Si_O_Si_bridges": 41, "oxygens_on_one_Si": 14, "O_O_bonds": 0}, "structure_from_the_learned_potentials": {"cell_angstrom": [10.5, 10.5, 28.0], "elements": "Si O Si O O O O O O Si O O O O Si Si O Si O Si O O O O Si O Si Si O O Si O O Si Si Si O O O Si O Si O O O Si Si Si Si O O O O O O O O O O O Si Si O O Si O O Si O O O O Hf O O O O O O O O O O O Hf Hf Hf O Hf O O O O O Hf Hf O O Hf O Hf O O O Hf O O O O Hf Hf O O Hf O O O O Hf Hf O O Hf Hf O O Hf O O Hf O O O Hf Hf O O O Hf O Hf O Hf O Gd Dy O Dy O O O O O Gd", "tags": "1110101011001010111000011000011000001001101011011110011011100010000111001111212221121112122211122121222212112221222121112112111221111221122122221111111111", "positions_angstrom": [[6.399, 9.677, 10.872], [1.721, 0.253, 11.235], [1.737, 10.046, 9.73], [9.895, 1.526, 6.296], [5.839, 5.062, 13.372], [2.95, 8.216, 5.574], [3.945, 6.133, 15.278], [3.954, 6.67, 8.998], [8.84, 7.964, 14.022], [9.138, 9.08, 15.133], [7.539, 0.433, 5.527], [5.524, 9.154, 5.499], [8.173, 5.663, 14.778], [8.316, 4.594, 7.939], [2.458, 10.209, 12.663], [4.426, 3.384, 8.822], [2.343, 8.7, 13.093], [7.257, 4.285, 9.154], [1.709, 3.242, 10.782], [0.412, 2.685, 6.839], [1.203, 8.597, 7.485], [1.874, 0.763, 8.463], [1.94, 2.366, 6.422], [7.573, 5.358, 10.344], [8.717, 4.881, 11.449], [10.326, 4.081, 6.274], [7.068, 9.426, 5.969], [8.041, 10.284, 8.568], [0.317, 2.795, 8.468], [5.562, 8.507, 10.111], [2.649, 1.473, 15.058], [9.375, 7.399, 7.519], [2.1, 6.208, 7.068], [9.219, 7.242, 5.902], [4.06, 9.236, 6.228], [2.875, 1.327, 7.273], [1.833, 1.232, 16.517], [3.12, 4.274, 8.493], [8.546, 5.795, 5.576], [6.758, 3.767, 13.44], [6.562, 9.41, 12.417], [1.636, 7.568, 6.295], [9.323, 6.071, 12.352], [5.764, 4.244, 8.468], [7.192, 2.874, 10.046], [6.008, 2.216, 10.922], [8.265, 1.59, 6.404], [4.238, 8.279, 9.237], [9.385, 6.413, 13.955], [4.583, 2.954, 10.43], [7.823, 9.873, 10.095], [0.289, 7.352, 5.369], [3.415, 0.221, 6.229], [9.802, 4.155, 10.51], [3.061, 9.122, 9.915], [9.588, 9.929, 8.233], [6.0, 2.432, 12.571], [5.775, 0.674, 10.578], [1.81, 0.809, 13.762], [7.849, 1.303, 7.983], [10.303, 8.498, 8.282], [2.657, 5.803, 8.542], [1.252, 5.46, 9.365], [7.112, 9.356, 7.601], [8.732, 4.411, 6.395], [4.313, 8.902, 7.779], [8.168, 8.371, 5.367], [0.698, 3.892, 9.722], [3.935, 0.428, 12.558], [0.542, 8.868, 9.75], [4.19, 2.051, 7.919], [7.878, 3.098, 5.903], [4.472, 9.499, 16.657], [8.11, 3.828, 12.525], [0.606, 6.037, 19.033], [0.596, 8.542, 18.504], [0.643, 4.325, 22.632], [4.518, 3.23, 17.904], [4.144, 4.325, 22.632], [0.644, 9.574, 22.632], [9.396, 1.916, 20.622], [3.997, 0.881, 18.945], [2.301, 3.742, 17.061], [7.644, 9.573, 22.631], [7.651, 9.893, 17.402], [3.913, 4.997, 16.966], [6.029, 7.109, 18.473], [4.146, 9.574, 22.632], [2.392, 7.546, 18.51], [5.895, 9.891, 20.812], [5.893, 1.918, 20.623], [9.396, 9.89, 20.811], [7.671, 8.498, 18.862], [6.236, 8.292, 16.817], [0.572, 4.742, 17.44], [2.394, 8.423, 22.203], [4.141, 7.133, 22.57], [2.106, 6.247, 17.011], [9.395, 3.174, 22.205], [7.039, 3.232, 14.957], [4.145, 5.758, 21.102], [7.647, 4.324, 22.633], [7.647, 7.132, 22.572], [4.146, 1.884, 22.579], [9.319, 7.269, 18.514], [2.394, 4.643, 20.814], [6.074, 5.574, 16.833], [0.362, 6.284, 14.569], [9.395, 4.638, 20.81], [5.895, 3.173, 22.206], [9.395, 8.423, 22.203], [7.651, 0.765, 19.019], [0.645, 7.132, 22.576], [4.146, 0.511, 21.106], [2.389, 7.169, 20.618], [4.126, 5.948, 18.798], [0.645, 1.883, 22.578], [2.441, 8.915, 16.686], [7.884, 4.407, 16.441], [0.642, 10.042, 17.098], [2.396, 1.921, 20.624], [4.844, 8.785, 14.818], [9.34, 2.148, 18.438], [2.395, 3.175, 22.207], [9.655, 3.369, 16.748], [4.248, 8.436, 18.449], [2.371, 2.153, 18.427], [5.896, 4.641, 20.814], [5.896, 7.167, 20.62], [5.818, 1.899, 18.513], [7.648, 5.986, 19.033], [0.84, 0.756, 18.866], [7.476, 3.107, 18.046], [7.646, 0.508, 21.105], [0.644, 5.76, 21.102], [9.37, 0.584, 17.193], [0.174, 9.584, 15.135], [7.645, 1.882, 22.574], [0.646, 0.511, 21.106], [9.341, 5.83, 17.12], [7.647, 5.758, 21.103], [9.398, 7.166, 20.62], [5.895, 8.424, 22.202], [2.396, 9.895, 20.815], [5.76, 0.136, 13.934], [2.979, 2.501, 12.249], [4.01, 0.655, 15.411], [5.957, 6.773, 14.774], [2.99, 2.912, 14.425], [5.93, 0.435, 17.087], [9.153, 8.515, 16.737], [7.831, 10.05, 15.199], [0.584, 3.281, 18.853], [2.163, 7.465, 14.846]]}, "structure_after_r2SCAN": {"cell_angstrom": [10.5, 10.5, 28.0], "elements": "Si O Si O O O O O O Si O O O O Si Si O Si O Si O O O O Si O Si Si O O Si O O Si Si Si O O O Si O Si O O O Si Si Si Si O O O O O O O O O O O Si Si O O Si O O Si O O O O Hf O O O O O O O O O O O Hf Hf Hf O Hf O O O O O Hf Hf O O Hf O Hf O O O Hf O O O O Hf Hf O O Hf O O O O Hf Hf O O Hf Hf O O Hf O O Hf O O O Hf Hf O O O Hf O Hf O Hf O Gd Dy O Dy O O O O O Gd", "tags": "1110101011001010111000011000011000001001101011011110011011100010000111001111212221121112122211122121222212112221222121112112111221111221122122221111111111", "positions_angstrom": [[6.403, 9.562, 10.925], [1.337, 0.488, 10.96], [1.643, 10.059, 9.677], [9.895, 1.526, 6.296], [5.456, 5.221, 12.859], [2.95, 8.216, 5.574], [3.525, 6.426, 14.568], [3.954, 6.67, 8.998], [8.852, 8.389, 13.607], [8.874, 9.617, 14.631], [7.539, 0.433, 5.527], [5.524, 9.154, 5.499], [7.711, 6.236, 14.384], [8.316, 4.594, 7.939], [2.099, 10.902, 12.398], [4.426, 3.384, 8.822], [2.042, 9.406, 12.904], [7.252, 4.286, 9.134], [1.789, 3.422, 10.783], [0.412, 2.685, 6.839], [1.203, 8.597, 7.485], [1.874, 0.763, 8.463], [1.94, 2.366, 6.422], [7.538, 5.42, 10.256], [8.685, 5.017, 11.373], [10.326, 4.081, 6.274], [7.068, 9.426, 5.969], [8.041, 10.284, 8.568], [0.317, 2.795, 8.468], [5.529, 8.543, 10.032], [2.332, 2.049, 14.77], [9.375, 7.399, 7.519], [2.1, 6.208, 7.068], [9.219, 7.242, 5.902], [4.06, 9.236, 6.228], [2.875, 1.327, 7.273], [1.442, 1.775, 16.137], [3.12, 4.274, 8.493], [8.546, 5.795, 5.576], [6.542, 4.113, 13.294], [6.244, 9.077, 12.442], [1.636, 7.568, 6.295], [9.215, 6.325, 12.14], [5.764, 4.244, 8.468], [7.213, 2.878, 10.058], [6.044, 2.253, 10.968], [8.265, 1.59, 6.404], [4.167, 8.302, 9.233], [9.11, 6.789, 13.711], [4.64, 2.926, 10.384], [7.789, 9.844, 10.103], [0.289, 7.352, 5.369], [3.415, 0.221, 6.229], [9.792, 4.198, 10.529], [3.017, 9.19, 9.924], [9.588, 9.929, 8.233], [5.927, 2.643, 12.565], [5.929, 0.657, 10.985], [1.522, 1.609, 13.397], [7.849, 1.303, 7.983], [10.303, 8.498, 8.282], [2.657, 5.803, 8.542], [1.23, 5.502, 9.335], [7.112, 9.356, 7.601], [8.732, 4.411, 6.395], [4.313, 8.902, 7.779], [8.168, 8.371, 5.367], [0.69, 3.927, 9.725], [3.611, 1.058, 12.227], [0.52, 8.785, 9.74], [4.19, 2.051, 7.919], [7.878, 3.098, 5.903], [4.044, 10.029, 16.33], [7.979, 4.107, 12.518], [0.238, 6.535, 18.463], [0.187, 9.052, 18.063], [0.222, 4.799, 22.07], [4.182, 3.753, 17.332], [3.723, 4.8, 22.07], [0.222, 10.048, 22.071], [8.974, 2.39, 20.061], [3.597, 1.354, 18.356], [1.878, 4.286, 16.686], [7.223, 10.047, 22.07], [7.27, 10.403, 16.876], [3.52, 5.436, 16.367], [5.585, 7.625, 17.944], [3.724, 10.048, 22.07], [1.988, 8.019, 18.008], [5.474, 10.365, 20.251], [5.471, 2.392, 20.061], [8.974, 10.365, 20.25], [7.308, 8.995, 18.344], [5.828, 8.9, 16.392], [0.158, 5.306, 16.824], [1.972, 8.898, 21.641], [3.72, 7.608, 22.008], [1.818, 6.765, 16.48], [8.974, 3.648, 21.643], [6.629, 3.855, 14.878], [3.724, 6.233, 20.54], [7.225, 4.799, 22.071], [7.226, 7.606, 22.011], [3.724, 2.358, 22.018], [8.954, 7.847, 18.013], [1.973, 5.117, 20.252], [5.567, 6.22, 16.291], [0.024, 6.504, 14.445], [8.974, 5.112, 20.248], [5.474, 3.648, 21.644], [8.974, 8.897, 21.642], [7.209, 1.245, 18.472], [0.223, 7.606, 22.015], [3.725, 0.986, 20.545], [1.967, 7.644, 20.057], [3.723, 6.426, 18.272], [0.224, 2.357, 22.016], [2.017, 9.437, 16.317], [7.41, 5.122, 16.289], [0.23, 10.563, 16.665], [1.975, 2.395, 20.063], [4.275, 9.111, 14.525], [8.918, 2.696, 17.918], [1.973, 3.65, 21.645], [9.158, 3.995, 16.3], [3.841, 8.918, 18.037], [1.904, 2.697, 17.974], [5.474, 5.116, 20.253], [5.474, 7.641, 20.059], [5.412, 2.392, 17.944], [7.204, 6.426, 18.415], [0.402, 1.273, 18.386], [7.068, 3.658, 17.714], [7.224, 0.983, 20.543], [0.223, 6.235, 20.541], [8.968, 1.14, 16.687], [-0.164, 10.284, 14.674], [7.223, 2.356, 22.013], [0.225, 0.985, 20.544], [8.95, 6.467, 16.622], [7.226, 6.232, 20.541], [8.976, 7.641, 20.059], [5.473, 8.898, 21.641], [1.974, 10.369, 20.254], [5.36, 0.358, 13.579], [3.243, 3.283, 12.244], [3.58, 1.044, 14.997], [5.514, 7.185, 14.109], [2.932, 3.503, 14.393], [5.58, 0.971, 16.487], [8.873, 9.104, 16.253], [7.485, 10.467, 14.648], [0.131, 3.802, 18.302], [1.883, 7.941, 14.429]]}, "notes_on_the_results": {"known_limit": "Where our DFT code holds a lanthanide's 4f shell in the core, it uses pslibrary's PAW files with an added f projector. That projector was set by agreement with VASP, so a repeat in VASP isn't wholly independent. "}, "run_times": ["melt and quench of 2 cells with the learned potential PET-MAD, 64 runs (154 atoms): 1,922 to 4,210 s each on 4 vCPUs (AMD EPYC, Intel Xeon).", "r²SCAN relaxation in VASP, 128 runs (154 atoms): 624 to 10,352 s each on 16 vCPUs (AMD EPYC, Intel Xeon).", "HSE06 single point in VASP, 4 runs (154 atoms): 999 to 1,909 s each on 16 vCPUs (AMD EPYC, Intel Xeon)."]}